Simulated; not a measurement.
{"formula": "Zn4B2S6O25", "space_group": "P-3", "property": "lattice thermal conductivity", "of": {"temperature_K": 600}, "method": {"name": "the phonons' Boltzmann equation with three-phonon, four-phonon and isotope scattering, and wave-like tunnelling between branches, on forces from r²SCAN", "program": "The DFT code, phono3py 4.13 and FourPhonon 1.3, with our own scripts for the force constants", "known_error": "In our tests near 300 K, some in PBEsol, crystals that were too anharmonic for this method or had imaginary modes came out at 0.3 to 4 times the measured value."}, "notes": ["The crystal is taken as perfectly ordered, and any mixing of its elements on one kind of site, as in a solid solution, would usually lower the conductivity, and greatly if their masses differ widely.", "An element's sites are numbered in the order in which the structure lists them.", "Wavevectors q are in the reciprocal axes of the conventional cell.", "The remaining notes are on the crystal's structure and ground state.", "The gap in r²SCAN is typically 20 to 30% too narrow, by our tests."], "caution": "Some of these results are doubtful; see the notes after them.", "structure": {"cell": {"a": 8.004, "c": 7.501}, "sites": [["Zn", "2d", "1/3", "2/3", 0.0418], ["Zn", "2d", "1/3", "2/3", 0.4501], ["B", "2c", 0, 0, 0.1797], ["S", "6g", 0.0402, 0.3514, 0.7479], ["O", "1a", 0, 0, 0], ["O", "6g", 0.0596, 0.8664, 0.2613], ["O", "6g", 0.1187, 0.6035, 0.2466], ["O", "6g", 0.1571, 0.4187, 0.9096], ["O", "6g", 0.1524, 0.4268, 0.5854]], "relaxed_in": "r²SCAN", "starting_structure": "a calculated one from the Open Quantum Materials Database"}, "values": {"conductivity_W_per_m_K": null}, "ground_state": {"method": "r²SCAN", "program": "dft", "energy_above_hull_meV_per_atom": 0, "magnetic_order": "none"}, "notes_on_the_results": {"notes": ["The conductivity isn't settled, since the calculation gives its phonons a mean width of 9.8% of their frequencies, which is too wide for the method, whose limit is 8%. That width may be the method's error, since the crystal has stiff bonds, with phonons up to 1479 cm⁻¹, and where such bonds swing, as in a molecular ion, this method can overstate four-phonon scattering. Without four-phonon scattering, whose calculated rates are unsure once they are so high, the mean width would be 4.8%. The fitted force constants give no imaginary phonon.", "The solution itself came to 1.25 W/(m K), as a mean over directions. That and the figures below may be far off, and count as no values. In our tests, crystals that were too anharmonic mostly came out at 0.4 to 0.9 times their measured conductivities, but CuI at 4 times. The force constants were fitted to the forces in 48 randomly displaced supercells, with Born charges found by perturbation theory with r²SCAN.", "By direction, the solution came to 1.26 W/(m K) in the plane of a and b, and 1.22 along c.", "The heat capacity is 3.09 MJ/(m³ K). In displacements as large as classical thermal motion's, the cubic forces are 18% of the harmonic ones. The strongest bonds set that figure, which says little of a loosely held atom. Over all the modes, most of which carry little heat, the phonons' widths are on average 9.8% of their frequencies, and would be 4.8% without four-phonon scattering. Four-phonon collisions make 33% of the scattering of those that carry the heat.", "Half of the heat is carried by phonons below 53 cm⁻¹, and nine tenths below 248, in a spectrum that reaches 1479 and whose widest gap runs from 853 to 983. Half is carried by free paths of over 7.8 nm, in modes that hold 0.36% of the heat capacity. Half is carried by phonons that are faster than 2.9 km/s, and half by those that live longer than 1.7 ps. These medians follow whichever modes still carry the heat, so more scattering can raise them.", "By frequency, in steps of 100 cm⁻¹ from zero, the shares of the heat are 79, 10, 2, 1, 1, 1, 1, 0 and 1%, with 5% above 900. By branch, counted from the lowest at each wavevector, the first 6 carry 22, 33, 18, 2, 1 and 1%, and the other 105 together 23%.", "These are the 8 modes with the largest shares of the heat on this mesh of 125 wavevectors, each with its number of equivalent wavevectors, its frequency, speed and lifetime, and their joint share: branch 2 at q = (1/5, 0, 0), ×6, 36 cm⁻¹, 3.7 km/s, 6.4 ps, 15.2%; branch 3 at q = (1/5, 0, 0), ×6, 56 cm⁻¹, 5.5 km/s, 1.6 ps, 8.8%; branch 3 at q = (0, 0, 1/5), ×2, 53 cm⁻¹, 5.6 km/s, 3.5 ps, 6.6%; branch 1 at q = (0, 1/5, 1/5), ×6, 42 cm⁻¹, 2.9 km/s, 5.0 ps, 6.5%; branch 2 at q = (1/5, 0, 1/5), ×6, 43 cm⁻¹, 3.1 km/s, 3.5 ps, 5.1%; branch 1 at q = (1/5, 0, 1/5), ×6, 41 cm⁻¹, 2.9 km/s, 3.3 ps, 4.2%; branch 1 at q = (1/5, 0, 0), ×6, 29 cm⁻¹, 2.9 km/s, 2.7 ps, 4.0%; branch 2 at q = (0, 1/5, 1/5), ×6, 44 cm⁻¹, 3.3 km/s, 2.2 ps, 3.6%. The modes nearest Γ also stand for the longer waves that the mesh misses, so their shares, and those of the lowest frequencies, depend on the mesh. The four-phonon rates are sampled at random, so the lifetime and share of a mode that is scattered mostly that way can be far off.", "It would be 32% higher without four-phonon scattering, the same with one isotope of each element, and the same by relaxation times. Tunnelling between modes gives 61% of it, or 0.76 W/(m K), which is left out of the shares of the heat above. Our own correction for the longest sound waves, which phono3py's mesh samples poorly, gives 9% of the conductivity. In grains of 100 nm, whose walls scatter every phonon, it is 1.20 W/(m K), or 96% as much. That includes 0.76 W/(m K) of tunnelling, which was calculated again with the walls' scattering added to the modes' widths. Of the heat in those grains, tunnelling aside, half is carried below 55 cm⁻¹ and nine tenths below 334, and the lowest three branches carry 70%. With tunnelling, the conductivity within such a grain is 1.21 W/(m K) along a, 1.21 along b and 1.18 along c. Tunnelling isn't calculated again for the mean values without four-phonon scattering and with one isotope of each element, but is held at 0.76 W/(m K).", "By the fitted force constants, the lowest optical mode at Γ is 74 cm⁻¹, with 59% of its kinetic energy on O (17% on O5 and 17% on O4), 23% on Zn (12% on Zn1 and 11% on Zn2) and 18% on S; and the lowest mode of the waves that double the cell, at M, is 53 cm⁻¹, moving the atoms mostly along c, with 54% of its kinetic energy on O (16% on O5 and 13% on O4), 26% on Zn (14% on Zn1 and 12% on Zn2) and 18% on S. A mode can be low because its atoms are heavy, so these shares needn't show which atom is held most loosely.", "At 600 K its phonons are strongly damped. Heat then also shifts their frequencies, which is left out, and can change the value by a third or more. The widths and the four-phonon share may be too high, and the conductivity too low, since the crystal has stiff bonds, with phonons up to 1479 cm⁻¹, and where such bonds swing, as in a molecular ion, this method can overstate four-phonon scattering.", "A separate calculation of its harmonic spectrum, by frozen waves, found no imaginary mode at its own wavevectors."]}, "run_times": {"this_property": ["Drawing of randomly displaced supercells: 4 s on 4 vCPUs (AMD EPYC).", "r²SCAN single point, 52 runs: from 7 s (111 atoms, 2 k-points) to 43 s (185 atoms, 2×2×2 k-mesh) on 16 vCPUs (AMD EPYC), summing to 15 min.", "r²SCAN DFPT permittivity and Born charges with their ground state (37 atoms, 3×3×3 k-mesh, further k-points of its own for the field's response): 22 s on 16 vCPUs (AMD EPYC).", "phono3py and FourPhonon, phonon Boltzmann transport with three-phonon scattering and randomly sampled four-phonon processes, after a fit of force constants to given forces (37 atoms, 125 three-phonon q-points): 6.8 min on 16 vCPUs (AMD EPYC).", "Together these used 6.0 vCPU-hours."]}}